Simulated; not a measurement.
{"formula": "PtAs2", "space_group": "Pa-3", "property": "relaxed structure and ground state", "method": {"name": "rev-vdW-DF2", "program": "VASP 6.6.1", "in_general": "The crystal is relaxed with density functional theory in VASP, a plane-wave PAW code, using rev-vdW-DF2, a nonlocal van der Waals functional, with spin. DFT starts from a learned potential's guess (PET-MAD or PET-OMat) where that lies near the starting structure, and from the starting structure too where the guess goes far. A few collinear magnetic orders are tried wherever a moment survives, and the relaxation keeps the starting symmetry unless such an order lowers it. All this is at 0 K, for perfectly ordered crystals, without zero-point energy, spin–orbit coupling or a Hubbard U. VASP gives the energies, forces and stresses, and our own optimiser moves the atoms and the cell, with the stress corrected for the finite cutoff."}, "values": {"volume_Å3_per_atom": 18.31, "density_g_per_cm3": 10.43, "formation_energy_eV_per_atom": -0.501, "band_gap_eV": 0.07, "least_direct_gap_eV": 0.81, "magnetic_order": "none"}, "structure": {"cell": {"a": 6.034}, "sites": [["Pt", "4a", 0, 0, 0], ["As", "8c", 0.3835, 0.3835, 0.3835]], "relaxed_in": "rev-vdW-DF2", "starting_structure": "a measured one from the Crystallography Open Database", "before_relaxation": {"space_group": "Pa-3", "cell": {"a": 5.967}, "sites": [["Pt", "4a", 0, 0, 0], ["As", "8c", 0.383, 0.383, 0.383]]}}, "measured": ["Measured at an unlisted temperature: a = 5.967 Å (Stassen and Heyding, Canadian Journal of Chemistry, 1968; COD 9012408). The relaxed volume is 3.4% larger. In the measured cell, the relaxed fractional coordinates put every atom within 0.01 Å of its measured place."], "notes_on_the_results": {"notes": ["Relaxed PtAs₂: space group Pa-3, 12 atoms in the primitive cell, 18.31 Å³ per atom, 10.43 g/cm³", "Neighbours: Pt has 6 As at 2.52 Å [PtAs₆ octahedron, angles 86 to 94°]. As has 1 As at 2.44 Å and 3 Pt at 2.52 Å.", "Formation energy: −0.501 eV per atom, from fcc Pt (space group Fm-3m) and grey As (space group R-3m).", "Magnetism: no moments survive from a start with parallel spins.", "Band gap (rev-vdW-DF2): 0.07 eV, indirect, from a point near k = (0.38, 0, 0.36) to R. The least direct gap is 0.81 eV, at R. Here k is in the reciprocal axes of the conventional cell."]}, "run_times": {"this_calculation": ["VASP, rev-vdW-DF2 single point, 3 runs (12 atoms): from 36 s (3×3×3 k-mesh, spin-polarised, light settings) to 87 s (128 k-points) on 16 vCPUs, summing to 2.9 min.", "The learned potential PET-OMat, finite-difference Hessian to precondition DFT's relaxation (12 atoms): 8 s on 4 vCPUs (AMD EPYC).", "VASP, rev-vdW-DF2 relaxation (12 atoms, 54 k-points, 3 steps): 85 s on 16 vCPUs (AMD EPYC).", "VASP, rev-vdW-DF2 single point with band energies (12 atoms, 5×5×5 k-mesh, bands at 128 k-points): 2.5 min on 16 vCPUs (AMD EPYC).", "Together these used 1.8 vCPU-hours."]}}